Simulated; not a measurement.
{"title": "Selective deposition: binding and first reactions of SiCl₄ [silicon tetrachloride] on amorphous Si₂N₂O with 1.7 NH₂, 3.4 OH and 3.4 NH per nm²", "notation": "A star marks what is bound to the surface.", "series": [{"series": "Selective deposition: SiCl₄ [silicon tetrachloride] on each surface", "what_changes": "the surface"}, {"series": "Selective deposition: each precursor on amorphous Si₂N₂O with 1.7 NH₂, 3.4 OH and 3.4 NH per nm²", "what_changes": "the precursor"}], "method": {"slab": "The slab was cut from a glass that learned NEP potentials quenched from the melt, and that r²SCAN+rVV10 relaxed to zero stress. Its lower part is held, and the cut bonds there are capped with H. The learned PET-MAD-S 1.6 annealed both the glass and the slab's top, and r²SCAN+rVV10 then chose among several forms. For this record DFT relaxed all but the 43 held atoms of the slab's 115 (Si₃₅N₃₈H₂₄O₁₈), in a periodic cell of 10.92 by 10.79 Å at 90° (1.18 nm²) that is 30 Å high.", "dft": "Plane-wave PAW DFT, with a cutoff of 540 eV (around which the plane waves fade out), the Γ point alone, Gaussian smearing of 0.01 eV and a dipole correction. Each gas is one molecule in a box, at the same cutoff. Structures were converged on r²SCAN+rVV10's own forces, to 0.03 eV/Å unless a doubt says otherwise, by our optimiser, in which a learned potential only chooses the next point. Each energy is then a single point with a search for lower electronic states, magnetic ones included. The values in HSE06-D3(BJ), optB88-vdW, rev-vdW-DF2 and ωB97M-V are such single points on r²SCAN+rVV10's structures, and not those methods' own minima or saddles.", "search_for_poses": "Poses of the whole molecule were proposed by the learned potential PET-MAD-S 1.6.0 and another learned potential, from 208 starts and by brief heating. DFT relaxed 7 of the lowest. The bound state is the lowest that stayed whole, of those and of the reactions' own starts, and a lower one may exist.", "search_for_reactions": "The sorts of reaction were chosen by rule, from the molecule's groups and the face's sites. Each was searched with the potential PET-MAD (PET-MAD-S 1.6, learned from r²SCAN without spin), with D3(BJ) added, from many docked starts at a few sites of each kind and from the lowest poses, by climbing from half-made bonds and by driving them. A second search with a learned potential proposed further paths. DFT followed the likeliest paths of the likeliest sorts, going by their tops and by how firmly their products are held. A product is its own path's, and a lower one may lie at another site. A saddle has a negative curvature in DFT, and was followed down on both sides. No barrier was searched for between the gas, the bound state and a path's own start, unless its outcome or doubts say so. A lower path, or another reaction altogether, may exist.", "warnings": "The optimiser's points go through the program's interface for dynamics, which can warn of a trajectory's energy whenever the search jumps to an unrelated structure. A real change of electronic state at a given structure shows against its single point, and is then listed as a doubt.", "states": "All of these are r²SCAN+rVV10's, unless a key names another method. An atom's number is its place in the cell, and a bonded neighbour is any atom within about 1.3 times the sum of the covalent radii, which at a saddle can be a mere contact. Energies count from the surface before the step, with any arriving gas far away. An imaginary wavenumber is from DFT's curvature along a direction that the optimiser's model gave, so its size is a lower limit. A slab's gap and edges are those of the whole thin slab at its k-points, surface states and underside included, so they aren't the material's own. Where a molecule has no bound empty level, its LUMO is a state of its box. The dipole is the whole cell's, and is positive where its positive end is on top. Lists of vibrations hold the other atoms still, and so can give a smaller imaginary one. Positions are those of the molecule and the atoms that hold it, with the vacuum along +z."}, "known_errors": ["This method's transition states missed our check against measurements: r²SCAN+rVV10 put 18 of 19, mostly of small molecules on silicon and metals, lower against the gas than experiments do, and was off by 0.38 eV on average (76% of their mean size, or 3.7 decades in a rate at 250 °C), and rev-vdW-DF2 by 0.30 eV (59%). A second check judged r²SCAN+rVV10's mean errors by pass marks that we fixed beforehand. Its measurements are mostly of small molecules, and its desorptions mostly of weakly bound ones, near 200 K. The 55 free-energy barriers to desorption from metals were 22% off, mostly too high, which passes, but is no better than guessing one value for all (rev-vdW-DF2 was 30% off, mostly too low, and misses). Without Au and Ag r²SCAN+rVV10's error is 32%, which would miss. The 31 on bare oxides and graphite were 18% off, which passes (rev-vdW-DF2 was 29% off, and misses). The 20 prefactors of desorption were 1.5 decades off, mostly too high, which only just passes, but is no better than guessing one value for all. The 16 free-energy barriers to a first reaction on metals were 26% off, mostly too low, which misses (rev-vdW-DF2 was 26% off, mostly too low, and misses). The 14 free-energy barriers to a layer's decomposition on metals were 51% off, mostly too high, which misses, and is no better than guessing one value for all (rev-vdW-DF2 was 50% off, and misses). The worst was four times too high, in a perfect layer that left its fragments no free site, and 3 more layers gave no value. The 10 chances that a precursor reacts at a collision were 4.2 decades off, too high in 8, which misses, and is no better than guessing one value for all (rev-vdW-DF2 was 4.0 decades off, too high in 8, and misses). About half of those references are our estimates from the dose that saturates a face, whereas the calculation is for its best site. The 12 chances that H₂ or CH₄ reacts at a collision with a metal were 1.6 decades off, too high in 12, which passes (rev-vdW-DF2 was 1.0 decades off, too high in 10, and passes). The 43 full layers' densities were 27% off, which misses. On metals the outcome was right for 42 of 43 molecules that react on heating, and 18 of 27 that leave whole, which misses. Another 5 of its slowest cases hadn't ended. No rate was checked for a precursor of Mo, Ru or Hf, on a native oxide, or for any precursor on a layer.", "In r²SCAN+rVV10, 39 bound states moved by 0.02 eV on average (1% of the binding), and by 0.2 eV at most. The tops of 34 fastest reactions moved by 0.11 eV (11% of the barrier): four were lower by 0.1 to 0.5 eV, and three were higher, the worst by 0.8 and 1.2 eV. Once a slower reaction's top fell by 0.5 eV, which made it the fastest. Both searches share their potentials and their rules for sites, so they can miss the same path.", "Outside the rates, energies are electronic ones, extrapolated to no smearing, with no zero-point, thermal or entropy terms and no spin–orbit coupling. They hold for this slab and coverage, and the slab's size wasn't varied for this case.", "The face is one ideal slab, without steps, defects or impurities other than any that its description names, and it carries one such molecule in each cell.", "These are calculated steps on ideal slabs, and no forecast of whether or where a film grows, even where the methods agree. A rule that we built on such steps called 22 of 50 published cases of selective deposition rightly (44%), where always saying “no selectivity” gets 25.", "The Si₂N₂O slab isn't in its lowest form. The values here count from the slab as it was prepared, unless they say otherwise."], "doubts": ["This is one patch of 1.2 nm² of one glass, whose sites differ from each other and from other patches'. Its top has tetrahedra that share an edge, which may be unusually reactive."], "binding": {"value": {"quantity": "adsorption energy, which is negative where it binds. With its sign turned it's the barrier to desorption, if none lies in the way of adsorption", "eV": {"r²SCAN+rVV10": -0.45, "HSE06-D3(BJ)": -0.56, "optB88-vdW": -0.55, "rev-vdW-DF2": -0.38, "ωB97M-V": -0.49}, "agreement": "The slab's 5 methods with dispersion agree on the sign, and span 0.18 eV, or 40% of r²SCAN+rVV10's value."}, "relaxed_poses_above_the_lowest_in_r²SCAN+rVV10_eV": "0.00 (it reacted), 0.93, 0.94, 0.95, 0.97, 0.97, 1.19. These are the relaxations' own energies, before any search for a lower magnetic state.", "held_by": "no bond or hydrogen bond, going by distances", "shortest_distances_Å": {"its Cl to the face's H": 2.68}, "states": {"the surface alone": {"bonded_neighbours_Å": {"H99": "N85 1.01", "H115": "N113 1.01"}, "bader_charges_e": {"H99": 0.41, "H115": 0.4}, "gap_eV": {"r²SCAN+rVV10": 4.45, "HSE06-D3(BJ)": 5.21}, "band_edges_from_the_vacuum_eV": {"r²SCAN+rVV10": {"highest_filled": -5.58, "lowest_empty": -1.13}, "HSE06-D3(BJ)": {"highest_filled": -6.24, "lowest_empty": -1.03}}, "dipole_e_Å": -0.1}, "the free molecule": {"bonded_neighbours_Å": {"Cl117": "Si116 2.02", "Cl118": "Si116 2.02"}, "bader_charges_e": {"Cl117": -0.76, "Cl118": -0.76}, "homo_lumo_gap_eV": {"r²SCAN+rVV10": 7.08, "HSE06-D3(BJ)": 7.89}}, "the bound molecule": {"bonded_neighbours_Å": {"H99": "N85 1.01", "H115": "N113 1.01", "Cl117": "Si116 2.04", "Cl118": "Si116 2.03"}, "bader_charges_e": {"H99": 0.41, "H115": 0.39, "Cl117": -0.76, "Cl118": -0.75, "sum over the atoms from the gas": 0.01}, "gap_eV": {"r²SCAN+rVV10": 3.89, "HSE06-D3(BJ)": 4.74}, "dipole_e_Å": -0.08}}, "vibrations": {"method": "r²SCAN+rVV10, harmonic, with imaginary wavenumbers written as negative", "moving_atoms": "Cl4Si", "zero_point_energy_less_the_reactants_eV": 0.01, "wavenumbers_per_cm": [622, 610, 591, 414, 220, 218, 217, 151, 148, 53, 45, 39, 29, 25, 22]}, "positions_Å": "N85 2.36 6.68 15.78; H99 2.22 6.91 16.75; N113 6.41 13.15 17.03; H115 5.96 12.46 17.62; Si116 4.58 8.51 19.03; Cl117 5.93 9.97 18.62; Cl118 2.76 9.08 18.33; Cl119 5.15 6.78 18.18; Cl120 4.47 8.29 21.03"}, "reactions": [{"sort": "exchange of its Cl with the face's O–H", "equation": "O–H* + SiCl₄ → O–SiCl₃* + HCl", "reacting_bonds": {"where_the_path's_search_began": "at an OH bonded to one Si, with that group's own hydrogen", "bonds_to_form": ["Si116–O104"], "bonds_to_break": ["O104–H105", "Si116–Cl118"], "pairs_that_the_search_drew_together": ["H105–Cl118"]}, "outcome": "One saddle was found on the path. At the path's start the molecule had already made a five-fold adduct with the face. Driven back in DFT, that crossed a saddle at about +0.11 eV in r²SCAN+rVV10, which isn't clearly above the rest of the path.", "values": [{"quantity": "barrier, from the bound molecule to the highest saddle", "eV": {"r²SCAN+rVV10": 0.51, "HSE06-D3(BJ)": 0.5, "optB88-vdW": 0.53, "rev-vdW-DF2": 0.52, "ωB97M-V": 0.53}, "agreement": "The slab's 5 methods with dispersion span 0.03 eV, or 6% of r²SCAN+rVV10's value."}, {"quantity": "energy of the highest saddle, from the reactants apart", "eV": {"r²SCAN+rVV10": 0.06, "HSE06-D3(BJ)": -0.06, "optB88-vdW": -0.03, "rev-vdW-DF2": 0.14, "ωB97M-V": 0.03}, "agreement": "The slab's 5 methods with dispersion disagree on the sign, and span 0.20 eV, about a value near zero."}, {"quantity": "reaction energy with all the products on the surface, from the reactants apart", "eV": {"r²SCAN+rVV10": -0.63, "HSE06-D3(BJ)": -0.73, "optB88-vdW": -0.7, "rev-vdW-DF2": -0.48, "ωB97M-V": -0.69}, "agreement": "The slab's 5 methods with dispersion agree on the sign, and span 0.25 eV, or 40% of r²SCAN+rVV10's value."}, {"quantity": "reaction energy with the by-product in the gas, from the reactants apart", "eV": {"r²SCAN+rVV10": -0.6, "HSE06-D3(BJ)": -0.73, "optB88-vdW": -0.69, "rev-vdW-DF2": -0.53, "ωB97M-V": -0.68}, "agreement": "The slab's 5 methods with dispersion agree on the sign, and span 0.20 eV, or 33% of r²SCAN+rVV10's value."}, {"quantity": "desorption energy of the by-product, which includes the surface's relaxation afterwards, with no barrier searched for", "eV": {"r²SCAN+rVV10": 0.02, "HSE06-D3(BJ)": 0.01, "optB88-vdW": 0.01, "rev-vdW-DF2": -0.05, "ωB97M-V": 0.0}, "agreement": "The slab's 5 methods with dispersion lie on both sides of zero, and span 0.07 eV."}], "states": [{"state": "the path's start", "is": "a minimum", "energy_eV": 0.03, "lengths_Å": {"Si116–O104": 1.78, "O104–H105": 0.98, "Si116–Cl118": 2.3, "H105–Cl118": 2.19}, "bonded_neighbours_Å": {"O104": "H105 0.98, Si75 1.78, Si116 1.78", "H105": "O104 0.98", "Si116": "O104 1.78, Cl117 2.05, Cl120 2.05, Cl119 2.15, Cl118 2.30", "Cl118": "Si116 2.30"}, "bader_charges_e": {"O104": -1.54, "H105": 0.66, "Si116": 3.05, "Cl118": -0.74, "sum over the atoms from the gas": 0.02}, "gap_eV": {"r²SCAN+rVV10": 4.28, "HSE06-D3(BJ)": 5.18}, "dipole_e_Å": -0.66}, {"state": "the saddle", "is": "a saddle", "energy_eV": 0.06, "lengths_Å": {"Si116–O104": 1.74, "O104–H105": 1.01, "Si116–Cl118": 2.57, "H105–Cl118": 1.95}, "angles_deg": {"H105–O104–Si116": 103, "Cl118–Si116–O104": 74}, "imaginary_wavenumber_per_cm": 122, "bonded_neighbours_Å": {"O104": "H105 1.01, Si116 1.74, Si75 1.78", "H105": "O104 1.01", "Si116": "O104 1.74, Cl117 2.03, Cl120 2.03, Cl119 2.10, Cl118 2.57", "Cl118": "Si116 2.57"}, "bader_charges_e": {"O104": -1.57, "H105": 0.65, "Si116": 3.04, "Cl118": -0.7}, "gap_eV": {"r²SCAN+rVV10": 4.17, "HSE06-D3(BJ)": 5.06}, "dipole_e_Å": -0.57}, {"state": "the path's end", "is": "a minimum", "energy_eV": -0.63, "lengths_Å": {"Si116–O104": 1.62, "O104–H105": 1.99, "Si116–Cl118": 3.47, "H105–Cl118": 1.3}, "bonded_neighbours_Å": {"O104": "Si116 1.62, Si75 1.69", "H105": "Cl118 1.30", "Si116": "O104 1.62, Cl117 2.02, Cl120 2.04, Cl119 2.04", "Cl118": "H105 1.30"}, "bader_charges_e": {"O104": -1.67, "H105": 0.36, "Si116": 3.12, "Cl118": -0.34}, "gap_eV": {"r²SCAN+rVV10": 4.48, "HSE06-D3(BJ)": 5.31}, "dipole_e_Å": -0.31}, {"state": "the surface after the step", "is": "a minimum", "lengths_Å": {"Si116–O104": 1.6}, "bonded_neighbours_Å": {"O104": "Si116 1.60, Si75 1.66", "Si116": "O104 1.60, Cl117 2.02, Cl119 2.04, Cl120 2.05"}, "bader_charges_e": {"O104": -1.68, "Si116": 3.13}, "gap_eV": {"r²SCAN+rVV10": 4.45, "HSE06-D3(BJ)": 5.25}, "band_edges_from_the_vacuum_eV": {"r²SCAN+rVV10": {"highest_filled": -5.91, "lowest_empty": -1.45}, "HSE06-D3(BJ)": {"highest_filled": -6.57, "lowest_empty": -1.32}}, "dipole_e_Å": -0.3}, {"state": "the leaving gas", "is": "a molecule of HCl", "lengths_Å": {"H105–Cl118": 1.28}, "bonded_neighbours_Å": {"H105": "Cl118 1.28", "Cl118": "H105 1.28"}, "bader_charges_e": {"H105": 0.29, "Cl118": -0.29}, "homo_lumo_gap_eV": {"r²SCAN+rVV10": 7.77, "HSE06-D3(BJ)": 8.29}}], "vibrations_at_its_top": {"method": "r²SCAN+rVV10, harmonic, with imaginary wavenumbers written as negative", "moving_atoms": "H2Cl4OSi", "zero_point_energy_less_the_reactants_eV": -0.01, "wavenumbers_per_cm": [3481, 2958, 1126, 834, 710, 678, 620, 573, 478, 446, 425, 288, 274, 238, 215, 186, 150, 121, 95, 83, 69, 53, 32, -111]}, "positions_Å": {"the saddle": "Si75 6.34 8.03 14.62; O104 7.14 8.52 16.13; H105 7.67 9.38 16.15; Si116 6.70 8.29 17.80; Cl117 8.10 7.54 19.07; Cl118 8.15 10.40 17.74; Cl119 5.59 6.54 17.47; Cl120 5.22 9.48 18.51", "the surface after the step": "Si75 6.40 8.07 14.69; O104 7.17 8.48 16.10; Si116 6.72 8.32 17.63; Cl117 8.37 8.20 18.79; Cl119 5.52 6.70 17.92; Cl120 5.62 9.94 18.22"}}, {"sort": "exchange of its Cl with the face's N–H", "equation": "N–H* + SiCl₄ → N–SiCl₃* + HCl", "reacting_bonds": {"where_the_path's_search_began": "at an NH₂ bonded to one Si, with the proton brought to an NH₂ bonded to one Si", "bonds_to_form": ["Si116–N113"], "bonds_to_break": ["N113–H114", "Si116–Cl117"], "pairs_that_the_search_drew_together": ["H114–Cl117", "H114–N106"]}, "outcome": "Two saddles were found on the path. At the path's start the molecule had already made a five-fold adduct with the face. Driven back in DFT, that crossed a saddle at about -0.04 eV in r²SCAN+rVV10, which isn't clearly above the rest of the path.", "values": [{"quantity": "barrier, from the bound molecule to the highest saddle", "eV": {"r²SCAN+rVV10": 0.48, "HSE06-D3(BJ)": 0.51, "optB88-vdW": 0.54, "rev-vdW-DF2": 0.49, "ωB97M-V": 0.69}, "agreement": "The slab's 5 methods with dispersion span 0.21 eV, or 44% of r²SCAN+rVV10's value."}, {"quantity": "energy of the highest saddle, from the reactants apart", "eV": {"r²SCAN+rVV10": 0.03, "HSE06-D3(BJ)": -0.05, "optB88-vdW": -0.02, "rev-vdW-DF2": 0.11, "ωB97M-V": 0.19}, "agreement": "The slab's 5 methods with dispersion disagree on the sign, and span 0.24 eV."}, {"quantity": "reaction energy with all the products on the surface, from the reactants apart", "eV": {"r²SCAN+rVV10": -0.96, "HSE06-D3(BJ)": -1.07, "optB88-vdW": -1.01, "rev-vdW-DF2": -0.86, "ωB97M-V": -0.89}, "agreement": "The slab's 5 methods with dispersion agree on the sign, and span 0.21 eV, or 22% of r²SCAN+rVV10's value."}, {"quantity": "reaction energy with the by-product in the gas, from the reactants apart", "eV": {"r²SCAN+rVV10": -0.1, "HSE06-D3(BJ)": -0.23, "optB88-vdW": -0.17, "rev-vdW-DF2": -0.04, "ωB97M-V": -0.2}, "agreement": "The slab's 5 methods with dispersion agree on the sign, and span 0.19 eV, or 190% of r²SCAN+rVV10's value."}, {"quantity": "desorption energy of the by-product, which includes the surface's relaxation afterwards, with no barrier searched for", "eV": {"r²SCAN+rVV10": 0.85, "HSE06-D3(BJ)": 0.84, "optB88-vdW": 0.84, "rev-vdW-DF2": 0.81, "ωB97M-V": 0.69}, "agreement": "The slab's 5 methods with dispersion agree on the sign, and span 0.16 eV, or 19% of r²SCAN+rVV10's value."}], "notes": ["Where two minima follow each other on the path, the saddle between them wasn't located. They can differ in conformation or in bonding."], "states": [{"state": "saddle 1", "is": "a saddle", "energy_eV": 0.03, "lengths_Å": {"Si116–N113": 1.82, "N113–H114": 1.03, "Si116–Cl117": 2.87, "H114–Cl117": 3.7, "H114–N106": 3.72}, "angles_deg": {"H114–N113–Si116": 106, "Cl117–Si116–N113": 73}, "imaginary_wavenumber_per_cm": 141, "bonded_neighbours_Å": {"N106": "H107 1.01, H108 1.02, Si76 1.68", "N113": "H114 1.03, H115 1.04, Si116 1.82, Si84 1.85", "H114": "N113 1.03", "Si116": "N113 1.82, Cl118 2.01, Cl120 2.02, Cl119 2.07", "Cl117": "none"}, "bader_charges_e": {"N106": -1.67, "N113": -1.74, "H114": 0.45, "Si116": 3.04, "Cl117": -0.74}, "gap_eV": {"r²SCAN+rVV10": 4.06, "HSE06-D3(BJ)": 4.97}, "dipole_e_Å": -0.48}, {"state": "the path's end", "is": "a minimum", "energy_eV": -0.96, "lengths_Å": {"Si116–N113": 1.68, "N113–H114": 4.01, "Si116–Cl117": 4.29, "H114–Cl117": 3.36, "H114–N106": 1.02}, "bonded_neighbours_Å": {"N106": "H114 1.02, H107 1.02, H108 1.09, Si76 1.81", "N113": "H115 1.03, Si116 1.68, Si84 1.71", "H114": "N106 1.02", "Si116": "N113 1.68, Cl118 2.02, Cl119 2.03, Cl120 2.06", "Cl117": "none"}, "bader_charges_e": {"N106": -1.43, "N113": -2.06, "H114": 0.45, "Si116": 3.09, "Cl117": -0.73}, "gap_eV": {"r²SCAN+rVV10": 4.48, "HSE06-D3(BJ)": 5.29}, "dipole_e_Å": -0.73}, {"state": "the surface after the step", "is": "a minimum", "lengths_Å": {"Si116–N113": 1.68}, "bonded_neighbours_Å": {"N106": "H108 1.01, H107 1.01, Si76 1.70", "N113": "H115 1.02, Si116 1.68, Si84 1.72", "Si116": "N113 1.68, Cl119 2.03, Cl118 2.04, Cl120 2.04"}, "bader_charges_e": {"N106": -1.59, "N113": -2.02, "Si116": 3.09}, "gap_eV": {"r²SCAN+rVV10": 4.46, "HSE06-D3(BJ)": 5.22}, "band_edges_from_the_vacuum_eV": {"r²SCAN+rVV10": {"highest_filled": -5.78, "lowest_empty": -1.33}, "HSE06-D3(BJ)": {"highest_filled": -6.45, "lowest_empty": -1.23}}, "dipole_e_Å": -0.23}], "notes_on_the_results": {"doubts": ["At its path's end the HCl has given its proton to another atom, so its desorption energy includes its forming again."]}}, {"sort": "a reaction in which the face's O–H bond parts", "equation": "SiCl₄ → SiCl₃* + Cl*", "reacting_bonds": {"where_the_path's_search_began": "as in a pose that reacted while it was relaxed", "bonds_to_form": ["Cl120–Si76", "Si116–O104"], "bonds_to_break": ["O104–H105"], "bonds_free_to_break_or_stay": ["Si116–Cl120"]}, "outcome": "Two saddles were found on the path.", "values": [{"quantity": "barrier, from the bound molecule to the highest saddle", "eV": {"r²SCAN+rVV10": 0.63, "HSE06-D3(BJ)": 0.67, "optB88-vdW": 0.64, "rev-vdW-DF2": 0.6, "ωB97M-V": 0.74}, "agreement": "The slab's 5 methods with dispersion span 0.14 eV, or 22% of r²SCAN+rVV10's value."}, {"quantity": "energy of the highest saddle, from the reactants apart", "eV": {"r²SCAN+rVV10": 0.18, "HSE06-D3(BJ)": 0.11, "optB88-vdW": 0.09, "rev-vdW-DF2": 0.21, "ωB97M-V": 0.25}, "agreement": "The slab's 5 methods with dispersion agree on the sign, and span 0.16 eV, or 89% of r²SCAN+rVV10's value."}, {"quantity": "reaction energy with all the products on the surface, from the reactants apart", "eV": {"r²SCAN+rVV10": -1.38, "HSE06-D3(BJ)": -1.49, "optB88-vdW": -1.39, "rev-vdW-DF2": -1.2, "ωB97M-V": -1.39}, "agreement": "The slab's 5 methods with dispersion agree on the sign, and span 0.29 eV, or 21% of r²SCAN+rVV10's value."}], "states": [{"state": "saddle 1", "is": "a saddle", "energy_eV": 0.18, "lengths_Å": {"Cl120–Si76": 3.83, "Si116–O104": 1.89, "O104–H105": 1.21, "Si116–Cl120": 2.13}, "angles_deg": {"Si116–Cl120–Si76": 96, "H105–O104–Si116": 102, "Cl120–Si116–O104": 87}, "imaginary_wavenumber_per_cm": 866, "bonded_neighbours_Å": {"Si76": "O78 1.60, N70 1.75, N61 1.75, N106 1.77, Si57 2.36", "O104": "H105 1.21, Si75 1.68, Si116 1.89", "H105": "O104 1.21, N106 1.35", "Si116": "O104 1.89, Cl119 2.08, Cl118 2.09, Cl117 2.13, Cl120 2.13", "Cl120": "Si116 2.13"}, "bader_charges_e": {"Si76": 3.24, "O104": -1.57, "H105": 0.58, "Si116": 3.04, "Cl120": -0.77, "sum over the atoms from the gas": -0.03}, "gap_eV": {"r²SCAN+rVV10": 4.48, "HSE06-D3(BJ)": 5.32}, "dipole_e_Å": -0.95, "other_bonds_since_the_reactants": "H105–N106 formed"}, {"state": "the path's end", "is": "a minimum", "energy_eV": -1.38, "lengths_Å": {"Cl120–Si76": 2.35, "Si116–O104": 1.59, "O104–H105": 3.68, "Si116–Cl120": 3.52}, "bonded_neighbours_Å": {"Si76": "O78 1.63, N70 1.76, N61 1.88, N106 1.89, Cl120 2.35, Si57 2.46", "O104": "Si116 1.59, Si75 1.66", "H105": "N106 1.02", "Si116": "O104 1.59, Cl117 2.02, Cl119 2.04, Cl118 2.05", "Cl120": "Si76 2.35"}, "bader_charges_e": {"Si76": 3.19, "O104": -1.68, "H105": 0.45, "Si116": 3.13, "Cl120": -0.78, "sum over the atoms from the gas": 0.05}, "gap_eV": {"r²SCAN+rVV10": 4.39, "HSE06-D3(BJ)": 5.18}, "dipole_e_Å": -0.25, "other_bonds_since_the_reactants": "H105–N106 formed"}]}], "rates": {"about": "Rates are by transition-state theory, from each named method's energies on r²SCAN+rVV10's structures, with a value for each temperature. The spread is the range of the methods' logarithms. rev-vdW-DF2 and optB88-vdW are close kin, so their agreement shows little. Gases are ideal, with their translation, rigid rotation, symmetry number and spin. Calculated vibrations are r²SCAN+rVV10's harmonic ones, of the whole molecule and of the surface's light atoms that it engages. A small imaginary one counts as real, and any under 50 cm⁻¹ is raised to that. Estimated vibrations come from a rule of ours, which turns a gas's rigid motions into soft vibrations and is fitted to calculated ones, so their prefactors are only typical ones. On 919 calculated states, most of them outside that fit, it misses the free energy's thermal part by 12% on average (about 13-fold in a rate at 280 °C), and by far more with bulky ligands, so it's shifted to match a like calculated state where there is one. Every site is taken to cover 0.2 nm², to match the calculated one, to ignore its neighbours and to trap each molecule that strikes it while it's empty. Desorption follows from that by detailed balance. “At once” marks a constant over kT/h, about 10¹³ s⁻¹, where this theory fails and no spread is given. A reaction's rate is how fast an unreacted site is converted for good, if that were its only reaction. A product can fall back until its by-product leaves, or until a further step uses it up, which is assumed to take a second. Only the time that a site spends unreacted is counted, so a rate can exceed that step's. The rate includes the wait for a molecule, so it can't exceed the collisions, and methods that all reach that limit may still differ on the barrier. Tunnelling, other conformers and a weakly bound molecule's free gliding are left out, so the spread isn't the whole error. These are single steps on an ideal face, and not rates of growth.", "celsius": [150, 250, 350, 450], "gas_pressure_Pa": 10, "log10_collisions_with_a_site_per_second": [4.3, 4.2, 4.2, 4.2], "the_whole_molecule": {"vibrations": "calculated", "entropy_of_adsorption_J_per_mol_K_at_250_C_and_1_bar": -146, "desorption": {"log10_prefactor_per_second_at_250_C": 15.6, "arrhenius_activation_energy_eV_at_250_C": {"r²SCAN+rVV10": 0.33, "rev-vdW-DF2": 0.27, "optB88-vdW": 0.44, "HSE06-D3(BJ)": 0.45, "ωB97M-V": 0.38}, "log10_rate_constant_per_second": {"r²SCAN+rVV10": [11.7, 12.4, 12.9, "at once"], "rev-vdW-DF2": [12.4, 13.0, "at once", "at once"], "optB88-vdW": [10.4, 11.4, 12.1, 12.5], "HSE06-D3(BJ)": [10.3, 11.3, 12.0, 12.5], "ωB97M-V": [11.1, 12.0, 12.6, 12.9], "spread": [2.1, 1.7, null, null]}}, "log10_share_of_sites_taken_if_it_did_not_react": {"r²SCAN+rVV10": [-7.4, -8.2, -8.7, -9.1], "rev-vdW-DF2": [-8.1, -8.8, -9.2, -9.5], "optB88-vdW": [-6.1, -7.1, -7.8, -8.3], "HSE06-D3(BJ)": [-6.0, -7.1, -7.8, -8.3], "ωB97M-V": [-6.8, -7.7, -8.3, -8.8], "spread": [2.1, 1.7, 1.4, 1.2]}}, "reactions": [{"equation": "O–H* + SiCl₄ → O–SiCl₃* + HCl", "vibrations": "calculated and estimated", "over_its_transition_state_from_the_bound_molecule": {"log10_prefactor_per_second_at_250_C": 11.1, "arrhenius_activation_energy_eV_at_250_C": {"r²SCAN+rVV10": 0.46, "rev-vdW-DF2": 0.48, "optB88-vdW": 0.48, "HSE06-D3(BJ)": 0.45, "ωB97M-V": 0.48}, "log10_rate_constant_per_second": {"r²SCAN+rVV10": [5.6, 6.7, 7.4, 7.9], "rev-vdW-DF2": [5.4, 6.5, 7.3, 7.8], "optB88-vdW": [5.4, 6.5, 7.3, 7.8], "HSE06-D3(BJ)": [5.7, 6.8, 7.5, 8.0], "ωB97M-V": [5.4, 6.5, 7.2, 7.8], "spread": [0.3, 0.3, 0.3, 0.2]}}, "log10_reverse_rate_constant_per_second": {"r²SCAN+rVV10": [4.2, 5.8, 7.0, 7.8], "rev-vdW-DF2": [5.0, 6.5, 7.6, 8.3], "optB88-vdW": [4.5, 6.1, 7.2, 8.0], "HSE06-D3(BJ)": [4.4, 6.0, 7.1, 8.0], "ωB97M-V": [3.8, 5.5, 6.7, 7.6], "spread": [1.2, 1.0, 0.9, 0.7]}, "desorption_of_its_by_product": "at once", "log10_chance_that_a_colliding_molecule_reacts_before_it_leaves": {"r²SCAN+rVV10": [-6.0, -5.8, -5.6, -5.4], "rev-vdW-DF2": [-7.0, -6.5, -6.2, -5.9], "optB88-vdW": [-4.9, -4.9, -4.8, -4.7], "HSE06-D3(BJ)": [-4.6, -4.6, -4.5, -4.5], "ωB97M-V": [-5.7, -5.5, -5.3, -5.2], "spread": [2.4, 1.9, 1.7, 1.4]}, "log10_rate_per_site_per_second_if_it_were_the_only_reaction": {"r²SCAN+rVV10": [-1.7, -1.5, -1.3, -1.2], "rev-vdW-DF2": [-2.7, -2.3, -2.0, -1.7], "optB88-vdW": [-0.6, -0.6, -0.6, -0.5], "HSE06-D3(BJ)": [-0.3, -0.3, -0.3, -0.3], "ωB97M-V": [-1.4, -1.2, -1.1, -1.0], "spread": [2.4, 2.0, 1.7, 1.4]}}, {"equation": "N–H* + SiCl₄ → N–SiCl₃* + HCl", "vibrations": "calculated", "over_its_transition_state_from_the_bound_molecule": {"log10_prefactor_per_second_at_250_C": 10.8, "log10_rate_constant_per_second": {"r²SCAN+rVV10": [5.3, 6.4, 7.1, 7.6], "rev-vdW-DF2": [5.2, 6.2, 7.0, 7.5], "optB88-vdW": [4.6, 5.8, 6.6, 7.2], "HSE06-D3(BJ)": [4.9, 6.0, 6.8, 7.3], "ωB97M-V": [2.8, 4.4, 5.4, 6.1], "spread": [2.5, 2.0, 1.7, 1.5]}}, "log10_rate_per_site_per_second_if_it_were_the_only_reaction": {"r²SCAN+rVV10": [-2.0, -1.8, -1.6, -1.5], "rev-vdW-DF2": [-2.9, -2.5, -2.3, -2.0], "optB88-vdW": [-1.5, -1.3, -1.2, -1.2], "HSE06-D3(BJ)": [-1.1, -1.1, -1.0, -1.0], "ωB97M-V": [-4.0, -3.4, -3.0, -2.6], "spread": [2.9, 2.3, 2.0, 1.6]}}, {"equation": "SiCl₄ → SiCl₃* + Cl*", "note": "By r²SCAN+rVV10 at 350 °C its product mostly falls back, so its rate rests on the assumed further step, and would be higher if that is quicker.", "vibrations": "calculated and estimated", "over_its_transition_state_from_the_bound_molecule": {"log10_prefactor_per_second_at_250_C": 10.6, "log10_rate_constant_per_second": {"r²SCAN+rVV10": [4.2, 5.4, 6.3, 6.9], "rev-vdW-DF2": [4.6, 5.8, 6.6, 7.1], "optB88-vdW": [4.0, 5.3, 6.2, 6.8], "HSE06-D3(BJ)": [3.8, 5.1, 6.0, 6.6], "ωB97M-V": [2.9, 4.4, 5.4, 6.1], "spread": [1.7, 1.4, 1.2, 1.0]}}, "log10_rate_per_site_per_second_if_it_were_the_only_reaction": {"r²SCAN+rVV10": [-3.1, -2.7, -3.1, -4.5], "rev-vdW-DF2": [-3.5, -3.1, -4.4, -5.7], "optB88-vdW": [-2.0, -1.9, -2.9, -4.4], "HSE06-D3(BJ)": [-2.3, -2.0, -2.3, -3.7], "ωB97M-V": [-3.9, -3.3, -3.2, -4.4], "spread": [1.9, 1.4, 2.1, 2.0]}}]}, "run_times": ["placing of the adsorbate's starts, by geometry alone: 2 s on 4 vCPUs (AMD EPYC).", "relaxations with a learned potential, and not DFT, 2 runs (120 atoms): 1 to 28 s each on one shared H100.", "anneals by molecular dynamics, and relaxations with a learned potential, and not DFT, 4 runs (118 to 120 atoms): 39 to 63 s each on one shared H100.", "search for poses with the learned potential PET-MAD-S 1.6.0 and D3 (120 atoms): 893 s on 16 vCPUs (Intel Xeon).", "r²SCAN+rVV10 relaxation, with the learned potential PET-MAD choosing the steps, 15 runs (115 to 120 atoms): 31 to 322 s each on 16 vCPUs (AMD EPYC, Intel Xeon).", "r²SCAN+rVV10 single point, with a search for lower electronic states, 23 runs (115 to 120 atoms): 38 to 268 s each on 16 vCPUs (AMD EPYC, Intel Xeon).", "r²SCAN+rVV10 relaxation of a molecule in the DFT code, with the learned potential PET-MAD choosing the steps, 3 runs (2 to 5 atoms): 16 to 37 s each on 8 vCPUs (AMD EPYC, Intel Xeon).", "r²SCAN+rVV10 single point of a molecule in the DFT code, with a search for lower electronic states, 3 runs (2 to 5 atoms): 20 to 33 s each on 8 vCPUs (AMD EPYC, Intel Xeon).", "search for the step's paths with the learned potential PET-MAD and D3(BJ), 2 runs (120 atoms): 2,482 to 5,101 s each on 16 vCPUs (AMD EPYC, Intel Xeon).", "first guesses at the step's saddles with the learned potential PET-MAD and D3(BJ), 2 runs (120 atoms): 387 to 402 s each on 16 vCPUs (Intel Xeon).", "searches for saddles and their ends with a learned potential, and not DFT, 6 runs (120 atoms): 22 to 332 s each on one shared H100.", "turning groups about their bonds, with no energies, 2 runs: 3 to 4 s each on 4 vCPUs (Intel Xeon).", "checks of the proposed structures with the learned potential PET-MAD and D3(BJ), 2 runs (120 atoms): 297 to 423 s each on 8 vCPUs (AMD EPYC).", "r²SCAN+rVV10 search for saddles and their ends in the DFT code, with the learned potential PET-MAD choosing the steps, 3 runs (120 atoms): 623 to 1,640 s each on 32 vCPUs (AMD EPYC, Intel Xeon).", "rev-vdW-DF2 single point of a molecule in the DFT code, with a search for lower electronic states, 3 runs (2 to 5 atoms): 33 to 48 s each on 8 vCPUs (Intel Xeon).", "optB88-vdW single point of a molecule in the DFT code, with a search for lower electronic states, 3 runs (2 to 5 atoms): 23 to 52 s each on 8 vCPUs (AMD EPYC, Intel Xeon).", "HSE06-D3(BJ) single point of a molecule in the DFT code, with a search for lower electronic states, 3 runs (2 to 5 atoms): 24 to 55 s each on 8 vCPUs (AMD EPYC, Intel Xeon).", "ωB97M-V single point of a molecule in the DFT code, with a search for lower electronic states, 3 runs (2 to 5 atoms): 111 to 141 s each on 8 vCPUs (Intel Xeon).", "rev-vdW-DF2 single point, with a search for lower electronic states, 2 runs (115 to 120 atoms): 25 to 66 s each on 16 vCPUs (AMD EPYC, Intel Xeon).", "optB88-vdW single point, with a search for lower electronic states, 2 runs (115 to 120 atoms): 29 to 42 s each on 16 vCPUs (AMD EPYC).", "HSE06-D3(BJ) single point, with a search for lower electronic states (115 atoms): 16 s on one H200.", "ωB97M-V single point, with a search for lower electronic states (115 atoms): 33 s on one H200.", "rev-vdW-DF2 single points on 6 structures in the DFT code, with a search for lower electronic states (120 atoms): 307 s on 16 vCPUs (AMD EPYC).", "optB88-vdW single points on 6 structures in the DFT code, with a search for lower electronic states (120 atoms): 329 s on 16 vCPUs (Intel Xeon).", "HSE06-D3(BJ) single points on 6 structures in the DFT code, with a search for lower electronic states (120 atoms): 1,086 s on 16 vCPUs (Intel Xeon).", "ωB97M-V single points on 6 structures in the DFT code, with a search for lower electronic states (120 atoms): 3,329 s on 16 vCPUs (AMD EPYC).", "rev-vdW-DF2 single points on 4 structures in the DFT code, with a search for lower electronic states, 2 runs (120 atoms): 120 to 231 s each on 16 vCPUs (AMD EPYC).", "optB88-vdW single points on 4 structures in the DFT code, with a search for lower electronic states, 2 runs (120 atoms): 274 to 732 s each on 16 vCPUs (Intel Xeon).", "HSE06-D3(BJ) single points on 4 structures in the DFT code, with a search for lower electronic states, 2 runs (120 atoms): 774 to 1,278 s each on 16 vCPUs (AMD EPYC, Intel Xeon).", "ωB97M-V single points on 4 structures in the DFT code, with a search for lower electronic states, 2 runs (120 atoms): 2,476 to 8,617 s each on 16 vCPUs (AMD EPYC, Intel Xeon).", "r²SCAN+rVV10 force constants by finite differences in the DFT code, 11 runs (115 to 120 atoms): 201 to 1,629 s each on 16 vCPUs (AMD EPYC, Intel Xeon).", "r²SCAN+rVV10 force constants by finite differences in the DFT code, 2 runs (2 to 5 atoms): 33 to 134 s each on 8 vCPUs (AMD EPYC).", "HSE06-D3(BJ) single point, with a search for lower electronic states (120 atoms): 141 s on 16 vCPUs (AMD EPYC).", "ωB97M-V single point, with a search for lower electronic states (120 atoms): 1,258 s on 16 vCPUs (Intel Xeon).", "r²SCAN+rVV10 search for saddles and their ends in the DFT code, with the learned potential PET-MAD choosing the steps, 2 runs (120 atoms): 580 to 1,903 s each on 16 vCPUs (AMD EPYC, Intel Xeon)."]}